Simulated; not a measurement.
{"formula": "La2Ag2Al", "space_group": "C2/m", "property": "electric field gradients and quadrupole couplings", "method": {"name": "r²SCAN", "program": "dft", "known_error": "In our tests on 74 crystals, none a known magnet or with a U, 83 quadrupole couplings lay typically 10% from the measured ones, but small ones can be far off, and in four salts with nearly degenerate d orbitals Fe's Mössbauer splittings were mostly 1.6 to 3 times too large."}, "notes": ["The gradients are for atoms at rest. Vzz is the tensor's principal value of largest size. A coupling is the size of eQVzz/h, for the isotope's tabulated quadrupole moment Q (Stone, IAEA, INDC(NDS)-0833, 2021). A site's number counts its element's sites in the structure's order."], "caution": "Some of these results are doubtful; see the notes after them.", "values": {"sites": {"La1": {"Vzz_1e21_V_per_m2": 5.8, "asymmetry": 0.25, "isotope": "139La", "quadrupole_coupling_size_MHz": 28.9, "highest_NQR_line_MHz": 6.15}, "La2": {"Vzz_1e21_V_per_m2": 9.57, "asymmetry": 0.21, "isotope": "139La", "quadrupole_coupling_size_MHz": 47.7, "highest_NQR_line_MHz": 10.2}, "Ag1": {"Vzz_1e21_V_per_m2": 5.08, "asymmetry": 0.96}, "Ag2": {"Vzz_1e21_V_per_m2": -9.51, "asymmetry": 0.02}, "Al": {"Vzz_1e21_V_per_m2": 1.29, "asymmetry": 0.17, "Vzz_axis": "at 81° to its shortest bond (to Ag)", "isotope": "27Al", "quadrupole_coupling_size_MHz": 4.59, "highest_NQR_line_MHz": 1.37}}}, "structure": {"cell": {"a": 11.242, "b": 4.62, "c": 11.384, "beta": 117.59}, "sites": [["La", "4i", 0.0156, 0, 0.3411], ["La", "4i", 0.1981, 0, 0.1122], ["Ag", "4i", 0.3523, 0, 0.4377], ["Ag", "4i", 0.4934, 0, 0.121], ["Al", "4i", 0.2731, 0, 0.6479]], "relaxed_in": "r²SCAN", "starting_structure": "a calculated one from the Alexandria database"}, "ground_state": {"method": "r²SCAN", "program": "dft", "energy_above_hull_meV_per_atom": 53, "magnetic_order": "ferromagnetic", "kind_of_order_is_decided_in_this_method": false}, "notes_on_the_results": {"notes": ["The run for the nuclei lost most of the crystal's weak moments, so its values aren't those of the magnetic state.", "By Löwdin's projections, Al's p orbital along the axis of Vzz holds 0.82 electrons, and the two across it 0.88 each on average. These counts move charge from anions to cations, so they compare only between sites with like neighbours, and to about 0.03 electron. In our tests an imbalance of under 0.2 electron followed the gradient poorly.", "At La1, La2, Ag1 and Ag2, a coarser mesh of k-points may change the gradient by up to a quarter, or by 0.04 × 10²¹ V/m² where it is small.", "Where the asymmetry is near 1, Vzz's sign and axis say little.", "The remaining notes are on the crystal's structure and ground state.", "The magnetic order is undecided, since the lowest states are too close to rank with confidence. DFT often gives a metal weak moments that the real one lacks, so this one's may not be real."]}, "run_times": {"this_property": ["r²SCAN single point with electric field gradients, 2 runs (10 atoms, spin-polarised): 4.9 min (882 k-points) and 9.5 min (1,701 k-points) on 16 vCPUs (Intel Xeon).", "r²SCAN single point, 2 runs (10 atoms, 450 k-points, spin-polarised): 2.1 to 4.2 min each on 16 vCPUs (Intel Xeon).", "Together these used 5.5 vCPU-hours."]}}